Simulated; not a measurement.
{"formula": "Ba3In2P4", "space_group": "C2/c", "property": "Seebeck coefficient against doping and temperature", "of": {"carriers": "electrons"}, "method": {"name": "Boltzmann equation at a constant relaxation time, on r²SCAN's bands with spin–orbit coupling and without rVV10", "program": "The DFT code and BoltzTraP2 26.3.1"}, "notes": ["BoltzTraP2 interpolated the bands from 332 k-points that symmetry leaves distinct, and misses further points near the edges by about 3 meV.", "Each mass is that of one parabolic band with as many electrons and the same conductivity or Seebeck coefficient.", "The values without an axis are for grains of all orientations side by side. In so low a symmetry the axes are the conductivity's principal ones, which are found anew at each doping and temperature.", "While one sign of carrier conducts, the coefficient depends on how the relaxation time changes with energy, and not on its length. The second set of values has scattering in proportion to the density of states, which in doped crystals missed measurements by more, nearly always falling short, and sometimes had the wrong sign.", "The highest power factor is sought among the dopings of 10¹⁷ to 10²¹ per cm³ that give the coefficient the carriers' own sign, and leave the Fermi level within 0.5 eV of the gap.", "Doping only moves the Fermi level in the static crystal's bands, which is crude at 10²¹ per cm³. Phonon drag and polarons are left out, and whether the crystal can be so doped or so heated isn't calculated.", "The remaining notes are on the crystal's structure and ground state.", "The gap in r²SCAN+rVV10 is typically 20 to 30% too narrow, by our tests."], "caution": "Some of these results are doubtful; see the notes after them.", "structure": {"cell": {"a": 14.012, "b": 10.871, "c": 7.07, "beta": 90.14}, "sites": [["Ba", "4e", 0, 0.0989, 0.25], ["Ba", "8f", 0.1225, 0.3705, 0.5438], ["In", "8f", 0.2037, 0.1224, 0.9158], ["P", "8f", 0.1162, 0.3253, 0.027], ["P", "8f", 0.1581, 0.0854, 0.568]], "relaxed_in": "r²SCAN+rVV10", "starting_structure": "a calculated one from the Materials Project"}, "values": {"net_doping_per_cm3": [1e+18, 1e+19, 1e+20, 1e+21], "seebeck_coefficient_microvolt_per_K": {"300 K": [-574, -379, -205, -74], "600 K": [-690, -492, -298, -121], "900 K": [-737, -539, -342, -152]}, "seebeck_coefficient_with_scattering_by_density_of_states_microvolt_per_K": {"300 K": [-467, -272, -103, -35], "600 K": [-596, -398, -209, -73], "900 K": [-665, -470, -276, -110]}, "seebeck_coefficient_by_axis_microvolt_per_K": {"best conducting": {"300 K": [-556, -360, -184, -57], "600 K": [-668, -470, -277, -107], "900 K": [-721, -524, -327, -142]}, "second": {"300 K": [-562, -367, -194, -90], "600 K": [-726, -528, -332, -134], "900 K": [-757, -559, -361, -160]}, "third": {"300 K": [-656, -460, -273, -77], "600 K": [-691, -492, -297, -125], "900 K": [-737, -540, -343, -156]}}, "conductivity_over_relaxation_time_1e18_per_ohm_m_s": {"300 K": [0.039, 0.38, 3.5, 25], "600 K": [0.028, 0.28, 2.7, 21], "900 K": [0.022, 0.22, 2.1, 18]}, "conductivity_over_relaxation_time_by_axis_1e18_per_ohm_m_s": {"best conducting": {"300 K": [0.065, 0.64, 5.6, 31], "600 K": [0.039, 0.38, 3.6, 25], "900 K": [0.028, 0.28, 2.7, 21]}, "second": {"300 K": [0.032, 0.31, 2.8, 28], "600 K": [0.024, 0.24, 2.4, 23], "900 K": [0.021, 0.21, 2.1, 19]}, "third": {"300 K": [0.019, 0.2, 2.2, 18], "600 K": [0.02, 0.2, 2.0, 15], "900 K": [0.016, 0.16, 1.6, 13]}}, "undoped_seebeck_coefficient_microvolt_per_K": {"900 K": 52}, "undoped_seebeck_coefficient_with_scattering_by_density_of_states_microvolt_per_K": {"900 K": 595}, "undoped_seebeck_coefficient_by_axis_microvolt_per_K": {"best conducting": {"900 K": 414}, "second": {"900 K": -422}, "third": {"900 K": -75}}, "undoped_conductivity_over_relaxation_time_1e18_per_ohm_m_s": {"900 K": 0.00076}, "undoped_conductivity_over_relaxation_time_by_axis_1e18_per_ohm_m_s": {"best conducting": {"900 K": 0.001}, "second": {"900 K": 0.00064}, "third": {"900 K": 0.0006}}, "undoped_carriers_of_each_sign_per_cm3": {"900 K": 1.6e+16}, "fermi_level_above_the_conduction_band_bottom_eV": {"300 K": [-0.1, -0.04, 0.03, 0.14], "600 K": [-0.28, -0.16, -0.04, 0.12], "900 K": [-0.48, -0.31, -0.12, 0.08]}, "conductivity_mass_in_electron_masses": {"300 K": [0.73, 0.73, 0.79, 1.1], "600 K": [1.0, 1.0, 1.1, 1.3], "900 K": [1.3, 1.3, 1.3, 1.6]}, "seebeck_mass_in_electron_masses": {"300 K": [1.9, 1.9, 2.2, 2.5], "600 K": [2.3, 2.3, 2.3, 2.3], "900 K": [2.2, 2.2, 2.2, 2.1]}, "highest_power_factor_over_relaxation_time_1e10_W_per_m_K2_s": {"300 K": 19, "600 K": 35, "900 K": 43}, "doping_at_that_power_factor_per_cm3": {"300 K": 4e+20, "600 K": 5e+20, "900 K": 7e+20}, "seebeck_coefficient_at_that_power_factor_microvolt_per_K": {"300 K": -127, "600 K": -172, "900 K": -183}, "gap_of_these_bands_eV": 1.51}, "ground_state": {"method": "r²SCAN+rVV10", "program": "dft", "energy_above_hull_meV_per_atom": 0, "magnetic_order": "none"}, "notes_on_the_results": {"notes": ["The bands have a gap of 1.51 eV, against a gap of 1.51 eV without spin–orbit coupling.", "Within 0.3 eV of their bottom, the conduction bands have minima at Γ (one valley), at Γ (one valley, 0.03 eV higher), at a point near k = (0.33, 0, 0.45) (2 valleys, 0.06 eV higher), at the zone-boundary point k = (0.5, 0.5, −0.5) (2 valleys, 0.10 eV higher) and further off at other points. Here k is in the reciprocal axes of the conventional cell. Valleys with a barrier of under 15 meV between them count as one.", "The undoped values hang on the gap, and the coefficient above all on the assumption that electrons and holes have the same relaxation time. At 900 K they hold only for a perfect crystal, since a real one's defects can outnumber so few carriers. At 300 and 600 K the gap is too wide for the sums to give them.", "The remaining notes are on the crystal's structure and ground state.", "Learned potentials relaxed some other structures of this formula and put them higher, and DFT didn't calculate them, so one may still be lower."], "on_the_method": {"known_error": "In our only tests with gaps over 1 eV in r²SCAN, on three oxides and TiCoSb, whose gaps reach 2.2 eV, it fell short of all 14 measured coefficients, typically by a third."}}, "run_times": {"this_property": ["r²SCAN single point (18 atoms, 24 k-points): 9 s on 4 vCPUs (AMD EPYC).", "r²SCAN single point (18 atoms, 90 k-points): 9 s on 16 vCPUs (AMD EPYC).", "r²SCAN single point with band energies, 3 runs (18 atoms, 24 k-points): from 9 s (bands at 15 k-points) to 17 s (bands at 58 k-points) on 16 vCPUs (AMD EPYC), summing to 36 s.", "r²SCAN+SOC single point with band energies, 3 runs (18 atoms, 24 k-points): from 52 s (bands at 30 k-points) to 3.1 min (bands at 190 k-points) on 16 vCPUs (AMD EPYC), summing to 6.5 min.", "BoltzTraP2, band interpolation and Boltzmann transport (18 atoms, 19 bands, 332 irreducible k-points): 4 s on 4 vCPUs (Intel Xeon).", "BoltzTraP2, band interpolation and search for valleys (18 atoms, 19 bands, 332 irreducible k-points): 3 s on 4 vCPUs (Intel Xeon).", "Together these used 1.9 vCPU-hours."]}}